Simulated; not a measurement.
{"formula": "LiPrO2", "space_group": "P2_1/c", "property": "point defect", "of": {"defect": "Cl on O's site", "site": ["O", "4e", 0.0733, 0.6305, 0.7961]}, "method": {"name": "r²SCAN supercell at one k-point, searched from several starting structures in PBEsol, corrected for its size, and set against HSE06's band edges", "program": "VASP 6.6.1, with our DFT code for the band edges and the permittivity, and pydefect 0.10.1 for the correction"}, "notes": ["Charges from +1 to −1 were calculated, in a supercell of 64 atoms whose images lie 9.5 Å apart. There, at one mean-value k-point, away from Γ, VASP relaxed twelve defect structures with PBEsol, and then, with r²SCAN, the best at each charge that the defect held. A relaxation stops, often at its first step in the second functional, once it is predicted to gain under 4 meV more in the first or 8 meV in the second, and that gain is counted. One that runs out of steps may have up to 50 meV left. The size correction (after Kumagai and Oba) uses a static permittivity of 15.1 to 19.5 by axis. Of two sites it is on the one that is lowest at a charge of +1, by 0.38 eV in PBEsol. Its other charges were started only there, and on another site its levels may differ.", "Aligned by the mean electrostatic potential, HSE06's valence-band top lies 0.74 eV below r²SCAN's, and its conduction-band bottom 0.22 eV above r²SCAN's, whose gap is 3.99 eV with the supercell's settings. The 4f electrons of Pr are held in the core, so any band edge, level or trapping that they would bring is left out. Unless it is said below, a deep level stays put while those edges move, so its depth changes by that edge's shift.", "The competing phases have Pr only as trivalent, so a real phase with another valence could raise the defect's least cost.", "The remaining notes are on the crystal's structure and ground state.", "Pr is calculated as trivalent, with its 4f electrons held in the core, so their moment and levels are left out. Its PAW file is pslibrary's, regenerated with an added f projector that was set by agreement with VASP.", "Pr's filled 4f level can really lie above the anions' bands, and narrow the gap greatly.", "The gap in r²SCAN is usually too narrow, unless a real 4f level lies inside it."], "caution": "Some of these results are doubtful; see the notes after them.", "structure": {"cell": {"a": 5.813, "b": 6.146, "c": 5.827, "beta": 102.26}, "sites": [["Li", "4e", 0.1638, 0.1418, 0.1888], ["Pr", "4e", 0.2989, 0.57, 0.1984], ["O", "4e", 0.0733, 0.6305, 0.7961], ["O", "4e", 0.4084, 0.2386, 0.9838]], "relaxed_in": "r²SCAN", "starting_structure": "a calculated one from the Materials Project"}, "values": {"host_band_gap_eV": 4.96, "stable_charges": [1, 0], "further_charges_may_be_stable": true, "transition_levels": [{"charges": "+1/0", "above_valence_band_eV": null, "below_conduction_band_eV": null}], "formation_energy_with_fermi_level_at_valence_band_top_eV": {"+1": -2.45, "0": null}, "formation_energy_with_fermi_level_in_mid_gap_eV": 0.03, "growth_for_these_energies": {"favours_the_defect": "most", "chemical_potentials_from_elements_at_0_K_eV": {"Cl": -4.14, "O": -5.9}, "in_equilibrium_with": ["solid Li₂O from the Materials Project", "solid PrOCl from the Materials Project", "solid LiPr₂O₃ from Alexandria"]}, "unpaired_electrons": {"+1": 0, "0": 1}}, "ground_state": {"method": "r²SCAN", "program": "our DFT code", "energy_above_hull_meV_per_atom": 0, "magnetic_order_without_4f_moments": "none"}, "notes_on_the_results": {"notes": ["It isn't known whether the defect can turn negative.", "At a charge of +1, it has 3 Li at 2.19 to 2.72 Å and 3 Pr at 2.71 to 2.86 Å, where O had 3 Li at 1.90 to 2.87 Å and 3 Pr at 2.40 to 2.50 Å, and lies 0.4 Å off the site, and one Li atom has moved 1.0 Å away from the defect's site. At a charge of 0 the defect has the localised electron. 30% of its orbital is on one Pr, with 29% in all on two more Pr nearby. The first Pr's 6 bonds to O, of 2.35 to 2.55 Å, change by between −0.03 and +0.12 Å, and its bond to Cl, of 2.79 Å, hardly changes.", "The following capture's numbers are only for information, and aren't settled, since the energy of one of its two charges isn't. At a charge of 0 the defect can capture a hole from the valence-band top, which frees 4.38 eV. The atoms then move, by 1.9 amu^½ Å in mass-weighted distance, and give 0.72 eV to phonons, so the emission peaks at 3.66 eV. Of that relaxation, 0.34 eV is the correction for the cell's size, mostly for the ions' polarisation beyond it. The motion and its forces are only those within the cell. By the forces that set off that motion, the phonons' mean energy is 55 meV, and so the Huang–Rhys factor is 13. That makes the band 0.47 eV wide at half its height in the cold, and 0.53 eV at 300 K. The two states' parabolas cross 4.7 eV up, which is the classical barrier to capture without light. Any error in HSE06's gap passes into these energies.", "At a charge of −1 the extra electrons spread widely from each of the search's usual starting structures that settled in PBEsol, whose conduction band lies too low. So four distorted starting structures were relaxed again at a k-point where that band lies 0.19 eV higher. None gave a settled structure with those electrons localised in the gap. A DX centre isn't ruled out.", "At a charge of 0 the electron is loosely trapped. In our tests such ones came out up to 1.1 eV deeper than in HSE06, so that charge's energy and levels aren't settled.", "These numbers aren't settled, and are only for information. With the Fermi level at the valence-band top, the formation energy came out at 1.93 eV at a charge of 0. A localised carrier's energy is from an orbital of the distorted cell without it, and moves with its band edge from r²SCAN to HSE06. Counted from the valence-band top, the runs put the level (+1/0) at 4.38 eV.", "Cl₂ and O₂ are taken as no richer than at 1000 K and 1 bar, and all else is at 0 K. With the Fermi level less than 2.45 eV above the valence-band top its energy is below zero, so it would form until it had pushed the Fermi level back.", "Only the nearest neighbours are listed, so longer bonds may be left out. HSE06 often makes so wide a gap too narrow, by a few tenths of an eV or, in the widest, by over 2 eV, so levels may lie further from one edge or both than is given, and one just inside the true gap may be missed. The edges' error also passes into the formation energies of charged states, and of those with a shallow or localised carrier.", "The remaining notes are on the crystal's structure and ground state.", "Learned potentials relaxed some other structures of this formula and put them higher, and DFT didn't calculate them, so one may still be lower."], "on_the_method": {"known_error": "Twenty donors' levels were 0.15 eV from measured ones on average, but the seven deeper than 0.1 eV were 0.4 off and the worst 1.4; formation energies were 0.5 eV off for Schottky and Frenkel pairs, nearly all in halides, and a like calculation of neutral oxygen vacancies was 0.8 eV off."}}, "run_times": {"this_property": ["Our DFT code, r²SCAN single point (16 atoms, 48 k-points): 10 s on 4 vCPUs (AMD EPYC).", "Our DFT code, HSE06 single point with band energies (16 atoms, 30 k-points, bands at 3 k-points): 73 s on 16 vCPUs (AMD EPYC).", "Our DFT code, r²SCAN single point with band energies (16 atoms, 90 k-points, bands at 4 k-points): 12 s on 4 vCPUs (AMD EPYC).", "Our DFT code, r²SCAN DFPT Γ-point phonons, permittivity and Born charges with their ground state (16 atoms, 48 k-points, 4×4×4 k-mesh for the field's response in a reduced basis, 128-point k-mesh for the sum of the electric susceptibility): 4.5 min on 16 vCPUs (AMD EPYC).", "pydefect, finite-size charge corrections, 18 runs: 1 to 4 s each on 4 vCPUs (AMD EPYC), summing to 44 s.", "Its runs, timed or not, include those on the perfect crystal, and any on an element, but not those behind its hull of competing phases."]}}